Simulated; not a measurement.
{"formula": "YCuSnSe2S", "space_group": "Cmcm", "property": "infrared spectrum", "method": {"name": "r²SCAN, from the harmonic vibrations at Γ and the Born charges", "program": "dft", "known_error": "In our tests of r²SCAN on 200 measured infrared and Raman lines of 41 crystals, half of the frequencies were within 1.6% and nine in ten within 7%, soft ones worst, but no intensity was compared with a measurement."}, "notes": ["By symmetry, the optical modes are 5Ag + 4B1g + B2g + 5B3g, seen in Raman spectra alone; 6B1u + 6B2u + 4B3u, seen in infrared spectra alone; and 2Au, seen in neither.", "Only a few kinds of bond are examined in naming a mode's motion, so it may also stretch others.", "The lines are at their harmonic, transverse frequencies, and a negative one is imaginary. Stability away from Γ wasn't calculated. Intensities are areas, averaged over directions and for a mole of the formula as it's written. A relative one has the largest as 100, and is null where symmetry forbids the line. Brackets give the direction of the field that is absorbed. Only the main shares of the kinetic energy are given.", "The values leave out spin–orbit coupling.", "The remaining notes are on the crystal's structure and ground state.", "r²SCAN puts Cu's and Ag's filled d levels too high, so such a compound's gap is typically 0.6 to 1.1 eV too narrow, and can close."], "caution": "Some of these results are doubtful; see the notes after them.", "structure": {"cell": {"a": 3.982, "b": 13.291, "c": 10.252}, "sites": [["Y", "4a", 0, 0, 0], ["Cu", "4c", 0, 0.4762, 0.25], ["Sn", "4c", 0, 0.7471, 0.25], ["Se", "8f", 0, 0.3556, 0.0689], ["S", "4c", 0, 0.0743, 0.25]], "relaxed_in": "r²SCAN", "starting_structure": "a calculated one from the Open Quantum Materials Database"}, "values": {"infrared_active_lines": 16, "strongest_line_cm-1": null, "as_calculated_for_the_unstable_structure": {"strongest_line_cm-1": 152, "its_intensity_km_per_mol": 486, "total_intensity_km_per_mol": 2898, "highest_polar_longitudinal_frequency_cm-1": 287, "lines": [{"frequency_cm-1": -62, "symmetry": "B3u (∥ a)", "relative_intensity": 87, "raman_active": false, "kinetic_energy": "Sn 73%, Se 15%"}, {"frequency_cm-1": -55, "symmetry": "B1g", "relative_intensity": null, "raman_active": true, "kinetic_energy": "Sn 99%"}, {"frequency_cm-1": 9, "symmetry": "B1u (∥ c)", "relative_intensity": 48, "raman_active": false, "kinetic_energy": "Sn 69%"}, {"frequency_cm-1": 53, "symmetry": "B3g", "relative_intensity": null, "raman_active": true, "kinetic_energy": "Sn 79%, Se 20%"}, {"frequency_cm-1": 54, "symmetry": "Ag", "relative_intensity": null, "raman_active": true, "kinetic_energy": "Sn 96%"}, {"frequency_cm-1": 65, "symmetry": "B2u (∥ b)", "relative_intensity": 80, "raman_active": false, "kinetic_energy": "Sn 62%, Se 24%"}, {"frequency_cm-1": 66, "symmetry": "Au", "relative_intensity": null, "raman_active": false, "kinetic_energy": "Se 62%, Y 38%"}, {"frequency_cm-1": 72, "symmetry": "B1u (∥ c)", "relative_intensity": 21, "raman_active": false, "kinetic_energy": "Se 67%, Y 28%"}, {"frequency_cm-1": 77, "symmetry": "B1g", "relative_intensity": null, "raman_active": true, "kinetic_energy": "Cu 85%"}, {"frequency_cm-1": 83, "symmetry": "B3u (∥ a)", "relative_intensity": 0, "raman_active": false, "kinetic_energy": "Cu 73%, Se 16%"}, {"frequency_cm-1": 85, "symmetry": "Ag", "relative_intensity": null, "raman_active": true, "kinetic_energy": "Cu 56%, Se 33%"}, {"frequency_cm-1": 96, "symmetry": "B3g", "relative_intensity": null, "raman_active": true, "kinetic_energy": "Cu 58%, Se 31%"}, {"frequency_cm-1": 102, "symmetry": "B2u (∥ b)", "relative_intensity": 11, "raman_active": false, "kinetic_energy": "Se 43%, Cu 35%, Y 16%"}, {"frequency_cm-1": 111, "symmetry": "B1u (∥ c)", "relative_intensity": 7, "raman_active": false, "kinetic_energy": "Y 46%, Se 24%, Cu 23%"}, {"frequency_cm-1": 121, "symmetry": "B1g", "relative_intensity": null, "raman_active": true, "kinetic_energy": "Se 95%"}, {"frequency_cm-1": 129, "symmetry": "B2g", "relative_intensity": null, "raman_active": true, "kinetic_energy": "Se 100%"}, {"frequency_cm-1": 139, "symmetry": "B3g", "relative_intensity": null, "raman_active": true, "kinetic_energy": "Se 82%"}, {"frequency_cm-1": 146, "symmetry": "B1u (∥ c)", "relative_intensity": 37, "raman_active": false, "kinetic_energy": "Cu 43%, Se 28%, Y 27%", "motion": "stretches Cu–Se"}, {"frequency_cm-1": 148, "symmetry": "B2u (∥ b)", "relative_intensity": 0, "raman_active": false, "kinetic_energy": "Y 53%, Se 25%, Cu 19%"}, {"frequency_cm-1": 152, "symmetry": "Au", "relative_intensity": null, "raman_active": false, "kinetic_energy": "Y 62%, Se 38%"}, {"frequency_cm-1": 152, "symmetry": "B3u (∥ a)", "relative_intensity": 100, "raman_active": false, "kinetic_energy": "Y 69%, Se 30%"}, {"frequency_cm-1": 154, "symmetry": "Ag", "relative_intensity": null, "raman_active": true, "kinetic_energy": "Se 96%"}, {"frequency_cm-1": 178, "symmetry": "B3g", "relative_intensity": null, "raman_active": true, "kinetic_energy": "Se 64%, Cu 34%", "motion": "stretches Cu–Se"}, {"frequency_cm-1": 178, "symmetry": "Ag", "relative_intensity": null, "raman_active": true, "kinetic_energy": "Se 53%, Cu 39%", "motion": "stretches Cu–Se"}, {"frequency_cm-1": 187, "symmetry": "B2u (∥ b)", "relative_intensity": 0, "raman_active": false, "kinetic_energy": "Se 44%, Y 28%"}, {"frequency_cm-1": 188, "symmetry": "B1u (∥ c)", "relative_intensity": 7, "raman_active": false, "kinetic_energy": "Y 52%, Se 33%, Cu 15%"}, {"frequency_cm-1": 197, "symmetry": "B2u (∥ b)", "relative_intensity": 66, "raman_active": false, "kinetic_energy": "Y 65%, Se 20%"}, {"frequency_cm-1": 206, "symmetry": "B1g", "relative_intensity": null, "raman_active": true, "kinetic_energy": "S 84%", "motion": "stretches Cu–S"}, {"frequency_cm-1": 208, "symmetry": "B3u (∥ a)", "relative_intensity": 31, "raman_active": false, "kinetic_energy": "S 83%", "motion": "stretches Cu–S"}, {"frequency_cm-1": 223, "symmetry": "Ag", "relative_intensity": null, "raman_active": true, "kinetic_energy": "S 81%, Se 18%"}, {"frequency_cm-1": 223, "symmetry": "B2u (∥ b)", "relative_intensity": 20, "raman_active": false, "kinetic_energy": "S 68%, Y 18%"}, {"frequency_cm-1": 251, "symmetry": "B1u (∥ c)", "relative_intensity": 81, "raman_active": false, "kinetic_energy": "S 80%, Y 18%"}, {"frequency_cm-1": 282, "symmetry": "B3g", "relative_intensity": null, "raman_active": true, "kinetic_energy": "S 97%"}]}}, "ground_state": {"method": "r²SCAN", "program": "dft", "energy_above_hull_meV_per_atom": 67, "magnetic_order": "none"}, "notes_on_the_results": {"notes": ["The second strongest line, at 62i cm⁻¹, is 87% as strong as the strongest, so a small error could make them change places. No line or strength counts as a value, since the structure is unstable.", "The Born charges, as means over directions and each element's atoms, are 4.05 for Y, 0.65 for Cu, 4.89 for Sn, −3.22 for Se and −3.15 for S. A line's dipole needn't follow from the mean Born charges, since their principal values run from 0.24 to 0.99 for Cu and from −3.88 to −2.13 for Se.", "An imaginary frequency means that in r²SCAN the crystal would distort along that vibration. Moving the atoms along the vibration at 62i cm⁻¹ would lower the space group to Ama2."]}, "run_times": {"this_property": ["r²SCAN DFPT Γ-point phonons, permittivity and Born charges with their ground state (12 atoms, 81 k-points, 192-point k-mesh for the density and further k-points of its own for the field's response): 73 s on 16 vCPUs (AMD EPYC)."]}}